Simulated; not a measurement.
{"formula": "La2ScSnC", "space_group": "P4/mmm", "property": "Mössbauer parameters", "of": {"nucleus": "119Sn"}, "method": {"name": "r²SCAN", "program": "dft", "known_error": "In our tests its isomer shifts missed 27 measured ones by 0.12 mm/s on average, and its splittings were typically a quarter off, and too large for tin(II)."}, "notes": ["The parameters are for atoms at rest. Velocities are for the γ ray of 23.87 keV. The splitting has the sign of eQVzz, for the excited level's tabulated quadrupole moment Q of −132 mb (Stone, IAEA, INDC(NDS)-0833, 2021).", "The isomer shift is against CaSnO₃ or SnO₂, from the density at the nucleus by a straight line that is fitted to the measured shifts of 27 sites. How well it ranks similar crystals hasn't been tested.", "Spin–orbit coupling is left out, which can move the gradients at and beside Sn. In our tests it moved some heavy elements' by next to nothing, and Bi's in Bi₂Se₃ by over half."], "values": {"sites": {"Sn": {"isomer_shift_mm_per_s": 1.83, "quadrupole_splitting_mm_per_s": 0.91, "Vzz_1e21_V_per_m2": -11.0, "asymmetry": 0, "Vzz_axis": "along c"}}}, "structure": {"cell": {"a": 5.25, "c": 4.615}, "sites": [["La", "2e", 0, 0.5, 0.5], ["Sc", "1a", 0, 0, 0], ["Sn", "1c", 0.5, 0.5, 0], ["C", "1b", 0, 0, 0.5]], "relaxed_in": "r²SCAN", "starting_structure": "a calculated one from the Alexandria database"}, "ground_state": {"method": "r²SCAN", "program": "dft", "energy_above_hull_meV_per_atom": 92, "magnetic_order": "none"}, "notes_on_the_results": {"notes": ["By Löwdin's projections, Sn's valence shell holds 1.41 s and 3.20 p electrons, of which the p orbital along the axis of Vzz holds 1.08 electrons, and the two across it 1.06 each on average. These counts move charge from anions to cations, so they compare only between sites with like neighbours, and to about 0.03 electron. In our tests an imbalance of under 0.2 electron followed the gradient poorly. In a few test crystals an s electron was worth about +3.6 mm/s of shift, and a p electron −0.4."]}, "run_times": {"this_property": ["r²SCAN single point with electric field gradients, 2 runs (5 atoms): 17 s (1,458 k-points) and 30 s (2,904 k-points) on 4 vCPUs (AMD EPYC).", "r²SCAN single point (5 atoms, 686 k-points): 14 s on 4 vCPUs (AMD EPYC).", "Together these used 4.1 vCPU-minutes."]}}